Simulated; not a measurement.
{"reaction": "[Cu(C₂H₇NO)(H₂O)]⁺ + C₂H₇NO ⇌ [Cu(C₂H₇NO)₂]⁺ + H₂O", "what": "Binding of C₂H₇NO, to give Cu(I) with 2 × ethanolamine, at a net charge of +1", "ligand": {"name": "ethanolamine", "as_a_neutral_molecule": "C₂H₇NO", "SMILES_without_its_movable_protons,_and_with_its_donors_numbered": "[NH2:1]CC[O-:2]"}, "about": "An equilibrium in water at 25 °C and infinite dilution, of the sort that decides what wet etches, cleans and polishes dissolve and keep in solution. A complex here has one central atom, and is given in its lowest form found, with whatever number of bound waters that has. Ions and ligands are crossed to fill series, so many of these species would really precipitate, polymerise or react further, or form too slowly to be seen, and none of that is considered.", "series": ["Binding of C₂H₇NO, to give M(I) with 2 × ethanolamine, at a net charge of +1", "Binding of L, with a charge of 0, to give Cu(I) with 2 × L, at a net charge of +1", "Binding of C₂H₇NO, to give Cu(I) with n × ethanolamine, at a net charge of +1"], "method": {"solvent": "There are two models of the water, both inside a continuum. The fuller one gives each solute 12 explicit outer waters, beyond any that are bound to its centre. The other has no outer waters. The continuum has no hydrogen bonds, and hydrates small or highly charged ions too weakly, so without outer waters a reaction that neutralises charge is often too favourable by many powers of ten.", "structures": "The learned potential OrbMol-v2, with a cheap continuum and corrections from DFT, searched the number of bound waters, the donors, the protons' places, the shape and the conformation. The lowest forms were then relaxed in B3LYP-D4 by PySCF, in C-PCM water with SMD's radii, with def2-SVP on H to F, def2-TZVP on heavier atoms (less the main groups' f functions), and diffuse functions on N, chalcogens and halogens. They were ranked by their free energy in ωB97M-V, the main method, less 8 kJ/mol for each bound water, which is our estimate of its gain from outer waters. The lowest was given outer waters, as were any close second and any likely form with one or two more bound waters, which may last only among outer ones. The lowest of those was then taken, by that method and the potential's vibrations, or by DFT's own where those were in doubt. It's used in every method. The model with no outer waters uses the form from which that cluster was begun, which needn't be its own lowest. Except under its clusters, a species is described below as it is with no outer waters.", "outer_waters": "The learned potential searched about 250 arrangements of the outer waters on that form, and B3LYP-D4 relaxed the whole of the likeliest cluster in which the solute keeps its protons and ligands. Its vibrations are from one-sided differences of DFT's forces, less the potential's estimate of their anharmonic error. A solute X has the chemical potential of X(H₂O)₁₂, less that of (H₂O)₁₂ at a twelfth of the liquid's concentration. One minimum so stands for the liquid's many arrangements. Bound waters may come off as it relaxes, which leaves more than 12 outer ones, and those further ones are subtracted at water's own chemical potential. The solute's conformation isn't searched again among the waters, so it may keep an inner hydrogen bond that they would really open. A free ligand, or an ion with only water's ligands, usually has the mean of two or three independent searches. Any CCSD(T) value with outer waters is ωB97M-V's, plus what CCSD(T) changes in the reaction without them, in which each proton is for this counted as H₃O⁺ less H₂O. There is none if a species has another form among the waters.", "free_energies": "All methods share the terms for nuclear motion: a rigid rotor with B3LYP-D4's unscaled harmonic vibrations, from differences of its forces, with Grimme's free-rotor entropy for modes under about 100 cm⁻¹. Small imaginary wavenumbers, which waters' nearly free turns often give, count as real. The terms include the spin's multiplicity and the symmetry number, which for a complex and its clusters is that of its donors on the nearest ideal polyhedron, halved if it's chiral and its ligand isn't. A linear complex has the whole molecule's, if that is larger. Other forms, conformers and orbital degeneracy aren't counted. Solutes are at 1 mol/L, and water is the pure liquid.", "energies": "Final energies are single points by PySCF, in the def2-TZVPD basis with density fitting, in SMD's continuum of water at 25 °C, with SMD18's radii for Br and I and at least 2 Å for each metal. Elements past Kr have def2's scalar-relativistic core potentials, and there is no other relativity, no spin–orbit coupling and no counterpoise correction. The second continuum is C-PCM, with 1.2 times the van der Waals radii (1.32 Å for H, and at least 2.4 Å for metals) and no surface tensions. The values in a vacuum are on the same structures. There most ions with two or more negative charges don't bind their last electrons, which only the basis holds in. CCSD(T) is a composite estimate of its basis limit in a vacuum, with ωB97M-V's solvation energy added: Hartree–Fock in quadruple zeta, MP2's correlation extrapolated from triple and quadruple zeta (both by PySCF), and Psi4's DLPNO-CCSD(T) less its local MP2 in triple zeta, with its normal cut-offs, but for a tight one on pairs and looser ones on triples. The bases are jun-cc-pV(n+d)Z for H, B to F and Al to Cl, cc-pwCVnZ for the d block, and aug-cc-pwCVnZ less its highest diffuse shell for the heavier p block, with core potentials from Cu on. The d block's outer cores and the heavier p block's d shells are correlated, and other cores are frozen. On 14 small reactions of ours, the local approximation was 0.014 eV (0.6% of their mean size) from canonical CCSD(T) on average, and at most 0.04 eV (3%), and bound every complex a little too weakly.", "water": "With outer waters, a water molecule's chemical potential is the step from (H₂O)₁₂ to (H₂O)₁₃, by the means of about 16 searches of each. Without them, it's that of one molecule in the continuum, at 55.34 mol/L.", "properties": "Charges, spins and Wiberg's bond orders are of ωB97M-V's orbitals in SMD, in intrinsic atomic orbitals that are built on the free atoms' Hartree–Fock orbitals. The frontier levels are that calculation's too, where the lowest empty one is often a diffuse state, and the dipole is about the centre of mass.", "tests": "Of 464 species that were searched again with twice the starts, 13 came out over 14 kJ/mol lower with outer waters, which is 2.5 powers of ten in a constant, and 13 as much higher. The largest fall was 25 kJ/mol. Of 925 searches of outer waters on ions that had several, 1 ended over 25 kJ/mol above their middle one, or the lower of two. Such a stray is left out, but wouldn't be noticed in a complex with a ligand, which nearly always has only one. In 189 reactions with no outer waters, ωB97M-V/def2-QZVPPD was 2.9 kJ/mol from the main method on average (4.2% of their free energies' mean size). In 189 reactions with no outer waters, ωB97M-V by Psi4 was 0.9 kJ/mol from the main method on average (1.3% of their free energies' mean size).", "runs": "The runs below include those on rival forms, whose warnings needn't apply to the forms that are used."}, "results": [{"model": "with 12 outer waters", "equation": "[Cu(C₂H₇NO)(H₂O)]⁺ + C₂H₇NO ⇌ [Cu(C₂H₇NO)₂]⁺ + H₂O", "known_error": "Against 553 binding constants that were measured, or follow from measured constants, ωB97M-V's values with 12 outer waters were 2.5 powers of ten off on average (50% of their mean size), with a mean error of +1.8. The other methods' average misses were: PBE0-D3(BJ) 3.3, r²SCAN-D4 2.9, CCSD(T) 2.5 (on 131). Between like-charged cases that differ only in the ion or the ligand, the 2741 changes were off by 67% of their measured mean size, and 92% of the 1754 of a power of ten or more had the right sign. Within one oxidation state, the 2708 changes were off by 67% of their measured mean size, and 92% of the 1736 of a power of ten or more had the right sign. The check of ωB97M-V, whose marks were 2 powers of ten, 50% and 85%, was missed. For the 172 with a ligand that we class, like this one, as binding by two donors, the mean error was +2.3, with a standard deviation of 1.8. For the 8 with this case's charges, the mean error was +0.3, with a standard deviation of 1.5. For the 5 with this ion, the mean error was −1.1, with a standard deviation of 1.3. Too few have this ligand to give an error for those.", "scatter": "Independent searches of one solute's outer waters scatter by about 6 kJ/mol, which here is a standard deviation of about 1.5 in the value.", "log₁₀ K of binding": {"ωB97M-V": 6.0, "PBE0-D3(BJ)": 5.9, "r²SCAN-D4": 5.6}, "agreement": "The 3 methods agree in sign, and span 0.4, or 7% of ωB97M-V's value. They share the structures and the model of the water, whose errors aren't in that spread."}, {"model": "with no outer waters", "equation": "[Cu(C₂H₇NO)(H₂O)₂]⁺ + C₂H₇NO ⇌ [Cu(C₂H₇NO)₂]⁺ + 2 H₂O", "known_error": "Against 553 binding constants that were measured, or follow from measured constants, ωB97M-V's values with no outer waters were 9.3 powers of ten off on average (185% of their mean size), with a mean error of +9.3. The other methods' average misses were: PBE0-D3(BJ) 10.0, r²SCAN-D4 10.1, LC-ωPBE-D3(BJ) 10.4, CCSD(T) 9.1 (on 188). Between like-charged cases that differ only in the ion or the ligand, the 2741 changes were off by 121% of their measured mean size, and 93% of the 1754 of a power of ten or more had the right sign. Within one oxidation state, the 2708 changes were off by 120% of their measured mean size, and 93% of the 1736 of a power of ten or more had the right sign. The check of ωB97M-V, whose marks were 2 powers of ten, 50% and 85%, was missed. For the 172 with a ligand that we class, like this one, as binding by two donors, the mean error was +9.8, with a standard deviation of 4.6. For the 8 with this case's charges, the mean error was +3.2, with a standard deviation of 1.3. For the 5 with this ion, the mean error was +1.9, with a standard deviation of 2.8. Too few have this ligand to give an error for those.", "log₁₀ K of binding": {"ωB97M-V": 8.1, "PBE0-D3(BJ)": 8.8, "r²SCAN-D4": 8.7, "LC-ωPBE-D3(BJ)": 9.6, "CCSD(T)": 9.8}, "agreement": "The 5 methods agree in sign, and span 1.7, or 21% of ωB97M-V's value. They share the structures and the model of the water, whose errors aren't in that spread.", "in_another_continuum": {"ωB97M-V in C-PCM": 8.8}}], "free_energy's_parts_kJ_per_mol": {"ωB97M-V energy in a vacuum": -46.2, "ωB97M-V SMD solvation": -0.3, "B3LYP-D4 nuclear motion, with spin and symmetry": 0.5, "total with no outer waters": -46.0, "ωB97M-V change to the model with outer waters": 11.9, "total with 12 outer waters": -34.1}, "second_search": {"about": "The species were searched again, with twice the starts and other random numbers, and their outer waters once more. The record's other values are the first search's.", "equation": "[Cu(C₂H₇NO)(H₂O)]⁺ + C₂H₇NO ⇌ [Cu(C₂H₇NO)₂]⁺ + H₂O", "ωB97M-V's log₁₀ K of binding": {"with 12 outer waters": 1.4, "with no outer waters": 10.1}, "ωB97M-V_free_energy_above_the_first_search's_form_with_no_outer_waters_kJ_per_mol": {"[Cu(C₂H₇NO)(H₂O)₂]⁺": 12.8, "C₂H₇NO": -0.4, "[Cu(C₂H₇NO)₂]⁺": 0.8}}, "species": [{"species": "[Cu(C₂H₇NO)(H₂O)₂]⁺", "spin": "singlet", "coordination_number": 3, "shape": "T-shaped", "opposite_each_other": ["H₂O and amine N of C₂H₇NO"], "bonds_to_the_centre": [{"donor": "amine N of C₂H₇NO", "B3LYP-D4_lengths_Å": [1.953], "ωB97M-V_bond_orders": [0.27]}, {"donor": "H₂O", "B3LYP-D4_lengths_Å": [1.963, 2.408], "ωB97M-V_bond_orders": [0.18, 0.05]}], "ωB97M-V_charges_e": {"Cu": 0.71, "C₂H₇NO": 0.22, "H₂O, on average": 0.04}, "the_ligands'_movable_protons_are_on": {"alcohol O": 1}, "most_positive_proton": {"on": "O", "ωB97M-V_charge_e": 0.442, "B3LYP-D4_bond_length_Å": 0.971}, "ωB97M-V_levels_eV": {"highest filled": -8.796, "lowest empty": 0.581}, "ωB97M-V_dipole_D": 5.29, "ωB97M-V_SMD_solvation_energy_kJ_per_mol": -267.5, "CCSD_T1_diagnostic": 0.0152, "B3LYP-D4_zero_point_energy_kJ_per_mol": 393.0, "symmetry_number": 1, "searched": {"relaxations by the learned potential": 528, "constitutions ranked by DFT": 44, "forms that DFT began to relax": 11}, "other_forms": [{"form": "[Cu(C₂H₇NO)(H₂O)]⁺", "spin": "singlet", "shape": "T-shaped", "donors": {"amine N of C₂H₇NO": 1, "alcohol OH of C₂H₇NO": 1, "H₂O": 1}, "the_ligands'_movable_protons_are_on": {"alcohol O, bound to the centre": 1}, "free_energy_above_it_with_no_outer_waters_kJ_per_mol": {"ωB97M-V": -11.4, "PBE0-D3(BJ)": -9.9, "r²SCAN-D4": -8.0, "LC-ωPBE-D3(BJ)": -13.7}}, {"form": "[Cu(C₂H₇NO)(H₂O)₃]⁺", "spin": "singlet", "shape": "seesaw", "donors": {"amine N of C₂H₇NO": 1, "H₂O": 3}, "the_ligands'_movable_protons_are_on": {"alcohol O": 1}, "free_energy_above_it_with_no_outer_waters_kJ_per_mol": {"ωB97M-V": 12.1, "PBE0-D3(BJ)": 13.1, "r²SCAN-D4": 9.4, "LC-ωPBE-D3(BJ)": 15.6}}], "forms_compared_with_outer_waters": {"about": "Each is from its own search, and as DFT left it. Their free energies are by ωB97M-V and the learned potential's vibrations, and are unsure by about 10 kJ/mol. ", "forms": [{"form": "[Cu(C₂H₇NO)(H₂O)]⁺", "spin": "singlet", "shape": "linear", "donors": {"amine N of C₂H₇NO": 1, "H₂O": 1}, "the_ligands'_movable_protons_are_on": {"alcohol O": 1}, "free_energy_kJ_per_mol": 0}, {"form": "[Cu(C₂H₇NO)(H₂O)₂]⁺", "spin": "singlet", "shape": "T-shaped", "donors": {"amine N of C₂H₇NO": 1, "H₂O": 2}, "the_ligands'_movable_protons_are_on": {"alcohol O": 1}, "free_energy_kJ_per_mol": 3}, {"form": "[Cu(C₂H₇NO)(H₂O)]⁺", "spin": "singlet", "shape": "T-shaped", "donors": {"amine N of C₂H₇NO": 1, "alcohol OH of C₂H₇NO": 1, "H₂O": 1}, "the_ligands'_movable_protons_are_on": {"alcohol O, bound to the centre": 1}, "free_energy_kJ_per_mol": 10}]}, "its_clusters_with_outer_waters": [{"its_form_in_this_cluster": {"form": "[Cu(C₂H₇NO)(H₂O)]⁺", "spin": "singlet", "shape": "linear", "donors": {"amine N of C₂H₇NO": 1, "H₂O": 1}, "the_ligands'_movable_protons_are_on": {"alcohol O": 1}}, "hydrogen_bonds_given_to_the_outer_waters": 4, "hydrogen_bonds_taken_from_them": 3, "ωB97M-V_charge_on_them_e": 0.17, "B3LYP-D4_bonds_to_the_centre_Å": {"amine N of C₂H₇NO": [1.92], "H₂O": [1.909]}, "ωB97M-V_chemical_potential_less_that_with_no_outer_waters_kJ_per_mol": 5.2}]}, {"species": "C₂H₇NO", "spin": "singlet", "the_ligands'_movable_protons_are_on": {"alcohol O": 1}, "most_positive_proton": {"on": "O", "ωB97M-V_charge_e": 0.397, "B3LYP-D4_bond_length_Å": 0.97}, "ωB97M-V_most_negative_donor's_charge_e": -0.72, "ωB97M-V_levels_eV": {"highest filled": -9.259, "lowest empty": 1.244}, "ωB97M-V_dipole_D": 1.69, "ωB97M-V_SMD_solvation_energy_kJ_per_mol": -39.8, "CCSD_T1_diagnostic": 0.0097, "B3LYP-D4_zero_point_energy_kJ_per_mol": 255.5, "symmetry_number": 1, "searched": {"relaxations by the learned potential": 132, "constitutions ranked by DFT": 2, "forms that DFT began to relax": 4}, "its_clusters_with_outer_waters": [{"hydrogen_bonds_given_to_the_outer_waters": 1, "hydrogen_bonds_taken_from_them": 3, "ωB97M-V_charge_on_them_e": -0.17, "ωB97M-V_chemical_potential_less_that_with_no_outer_waters_kJ_per_mol": 5.1}, {"hydrogen_bonds_given_to_the_outer_waters": 2, "hydrogen_bonds_taken_from_them": 3, "ωB97M-V_charge_on_them_e": -0.16, "ωB97M-V_chemical_potential_less_that_with_no_outer_waters_kJ_per_mol": 7.3}, {"hydrogen_bonds_given_to_the_outer_waters": 1, "hydrogen_bonds_taken_from_them": 2, "ωB97M-V_charge_on_them_e": -0.12, "ωB97M-V_chemical_potential_less_that_with_no_outer_waters_kJ_per_mol": 11.8}]}, {"species": "[Cu(C₂H₇NO)₂]⁺", "spin": "singlet", "coordination_number": 2, "shape": "linear", "bonds_to_the_centre": [{"donor": "amine N of C₂H₇NO", "B3LYP-D4_lengths_Å": [1.938, 1.941], "ωB97M-V_bond_orders": [0.27, 0.26]}], "ωB97M-V_charges_e": {"Cu": 0.66, "C₂H₇NO, on average": 0.17}, "the_ligands'_movable_protons_are_on": {"alcohol O": 2}, "most_positive_proton": {"on": "O", "ωB97M-V_charge_e": 0.419, "B3LYP-D4_bond_length_Å": 0.969}, "ωB97M-V_levels_eV": {"highest filled": -8.888, "lowest empty": 0.822}, "ωB97M-V_dipole_D": 5.83, "ωB97M-V_SMD_solvation_energy_kJ_per_mol": -246.1, "CCSD_T1_diagnostic": 0.0145, "B3LYP-D4_zero_point_energy_kJ_per_mol": 530.6, "symmetry_number": 2, "searched": {"relaxations by the learned potential": 440, "constitutions ranked by DFT": 43, "forms that DFT began to relax": 10}, "B3LYP-D4_harmonic_wavenumbers_cm⁻¹": "55 62 67 89 114 132 203 223 232 242 320 334 429 482 488 504 626 646 672 859 872 885 892 1018 1019 1036 1040 1083 1094 1122 1140 1169 1190 1234 1292 1295 1327 1330 1389 1398 1409 1423 1447 1448 1455 1458 1470 1579 1581 3029 3032 3048 3059 3088 3093 3115 3121 3457 3459 3505 3518 3520 3795", "B3LYP-D4_atoms_Å": "Cu 0.000 0.000 0.000; N -1.880 0.145 -0.447; C -2.831 -0.612 0.409; C -2.710 -0.257 1.884; O -1.482 -0.683 2.467; H -2.006 -0.150 -1.420; H -2.139 1.137 -0.434; H -2.636 -1.686 0.268; H -3.866 -0.409 0.087; H -2.841 0.831 2.022; H -3.532 -0.760 2.418; N 1.881 -0.179 0.443; C 2.195 0.000 1.884; C 1.722 1.341 2.407; O 0.296 1.418 2.298; H 2.431 0.489 -0.108; H 2.206 -1.104 0.145; H 1.711 -0.814 2.443; H 3.282 -0.072 2.052; H 2.032 1.441 3.461; H 2.183 2.161 1.830; H -0.007 2.302 2.552; H -0.846 0.064 2.478", "its_clusters_with_outer_waters": [{"hydrogen_bonds_given_to_the_outer_waters": 3, "hydrogen_bonds_taken_from_them": 3, "ωB97M-V_charge_on_them_e": -0.01, "B3LYP-D4_bonds_to_the_centre_Å": {"amine N of C₂H₇NO": [1.934, 1.936]}, "ωB97M-V_chemical_potential_less_that_with_no_outer_waters_kJ_per_mol": 7.1}], "the_first_cluster's_B3LYP-D4_atoms_Å": "Cu 0.000 0.000 0.000; N -1.813 -0.143 -0.664; C -2.898 -0.449 0.299; C -2.894 0.472 1.510; O -1.741 0.281 2.333; H -1.788 -0.885 -1.375; H -2.036 0.724 -1.162; H -2.779 -1.491 0.627; H -3.879 -0.363 -0.198; H -2.952 1.526 1.194; H -3.782 0.250 2.120; N 1.819 0.152 0.638; C 1.970 0.756 1.983; C 1.434 2.175 2.060; O 0.027 2.234 1.815; H 2.394 0.669 -0.035; H 2.206 -0.801 0.674; H 1.436 0.119 2.701; H 3.032 0.775 2.277; H 1.633 2.567 3.070; H 1.953 2.823 1.335; H -0.167 2.713 0.957; H -1.053 0.964 2.132; O -0.691 2.325 -2.787; H -1.578 2.092 -3.102; H -0.220 1.477 -2.744; O -1.140 -2.706 -2.080; H -0.434 -2.574 -2.732; H -1.699 -3.402 -2.463; O 1.290 -2.496 3.896; H 1.811 -2.436 3.066; H 1.301 -1.608 4.322; O -0.054 -3.508 0.414; H -0.576 -3.098 1.143; H -0.443 -3.182 -0.426; O 2.382 -2.666 1.302; H 3.060 -3.340 1.150; H 1.551 -3.022 0.894; O -0.612 3.622 -0.321; H -0.709 3.138 -1.172; H -1.520 3.872 -0.030; O -2.634 -2.498 5.050; H -2.187 -2.564 4.170; H -3.578 -2.611 4.863; O -1.787 0.185 5.085; H -1.844 0.303 4.109; H -2.142 -0.722 5.221; O 0.942 -0.129 5.325; H -0.037 0.015 5.255; H 1.337 0.679 4.964; O -1.164 -2.408 2.714; H -0.284 -2.460 3.171; H -1.294 -1.448 2.537; O -1.801 3.627 3.326; H -2.292 2.978 3.852; H -1.081 3.108 2.894; O -2.995 4.328 0.920; H -2.670 4.076 1.818; H -3.724 3.714 0.739"}], "run_times": ["a search by a learned potential (OrbMol-v2, with a cheap continuum), with single points by B3LYP-D4 in C-PCM water in PySCF, 3 runs (3 to 21 atoms): 18 to 235 s each on 8 vCPUs (AMD EPYC).", "relaxation of the likeliest forms by B3LYP-D4 in C-PCM water, in PySCF, 9 runs (21 to 29 atoms): 56 to 992 s each on 8 vCPUs (AMD EPYC, Intel Xeon).", "a search by a learned potential (OrbMol-v2, with a cheap continuum), with single points and forces by B3LYP-D4 in C-PCM water in PySCF, 2 runs (21 atoms): 310 to 375 s each on 8 vCPUs (AMD EPYC).", "relaxation of the likeliest forms by B3LYP-D4 in C-PCM water, in PySCF, 3 runs (3 to 11 atoms): 17 to 141 s each on 4 vCPUs (AMD EPYC, Intel Xeon).", "vibrations by B3LYP-D4 in C-PCM water, in PySCF, 3 runs (3 to 11 atoms): 5 to 93 s each on 4 vCPUs (AMD EPYC).", "def2-TZVPD single points in PySCF, in four functionals in SMD water, and in ωB97M-V also in C-PCM and a vacuum, 23 runs (3 to 23 atoms): 11 to 657 s each on 4 vCPUs (AMD EPYC, Intel Xeon).", "vibrations by B3LYP-D4 in C-PCM water, in PySCF, 8 runs (15 to 23 atoms): 138 to 468 s each on 16 vCPUs (AMD EPYC, Intel Xeon).", "a search for forms with more bound waters by a learned potential (OrbMol-v2, with a cheap continuum), with single points by B3LYP-D4 in C-PCM water in PySCF, 3 runs (21 to 29 atoms): 46 to 138 s each on 8 vCPUs (AMD EPYC).", "a search of outer waters by a learned potential (OrbMol-v2, with a cheap continuum), 14 runs (47 to 62 atoms): 477 to 1,337 s each on 32 vCPUs (AMD EPYC, Intel Xeon).", "relaxation with outer waters by B3LYP-D4 in C-PCM water, in PySCF, 14 runs (47 to 62 atoms): 454 to 1,601 s each on 16 vCPUs (AMD EPYC, Intel Xeon).", "def2-TZVPD single points in PySCF, in three functionals in SMD water, 10 runs (47 to 57 atoms): 525 to 1,241 s each on 16 vCPUs (AMD EPYC, Intel Xeon).", "vibrations with outer waters by B3LYP-D4 in C-PCM water, in PySCF, 14 runs (47 to 62 atoms): 1,372 to 4,682 s each on 32 vCPUs (AMD EPYC, Intel Xeon).", "a search by a learned potential (OrbMol-v2, with a cheap continuum), with single points and forces by B3LYP-D4 in C-PCM water in PySCF, 7 runs (11 to 29 atoms): 49 to 663 s each on 16 vCPUs (AMD EPYC, Intel Xeon).", "def2-TZVPD single points in PySCF, in three functionals in SMD water, 4 runs (59 to 62 atoms): 863 to 1,107 s each on 32 vCPUs (AMD EPYC, Intel Xeon)."]}